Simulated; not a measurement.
{"formula": "SrAgP3O9", "space_group": "P-1", "property": "band gap under pressure", "method": {"name": "r²SCAN, from cells of slightly less and more volume with the shape and atoms relaxed, at 0 K", "program": "dft", "known_error": "In our tests of r²SCAN on nine mostly stiff crystals without moments, the gap's dE/d ln V was on average 1.0 eV from the measured one and its dE/dP 7 meV per GPa, though a soft crystal's error per GPa can be many times that."}, "notes": ["The remaining notes are on the crystal's structure and ground state.", "r²SCAN puts Cu's and Ag's filled d levels too high, so such a compound's gap is typically 0.8 to 1.5 eV too narrow, and can close."], "caution": "Some of these results are doubtful; see the notes after them.", "values": {"gap_slope_with_pressure_meV_per_GPa": null, "gap_slope_with_log_volume_eV": null, "least_direct_gap_slope_with_log_volume_eV": -0.19, "hydrostatic_bulk_modulus_GPa": 54.6}, "structure": {"cell": {"a": 6.804, "b": 7.193, "c": 7.871, "alpha": 83.58, "beta": 81.33, "gamma": 83.99}, "sites": [["Ag", "2i", 0.0184, 0.1031, 0.1543], ["Sr", "2i", 0.4957, 0.7674, 0.8592], ["P", "2i", 0.1078, 0.6128, 0.2259], ["P", "2i", 0.3072, 0.8277, 0.4425], ["P", "2i", 0.3311, 0.2884, 0.7747], ["O", "2i", 0.1263, 0.3531, 0.7058], ["O", "2i", 0.1634, 0.7543, 0.076], ["O", "2i", 0.1611, 0.41, 0.2086], ["O", "2i", 0.1915, 0.6635, 0.3938], ["O", "2i", 0.2652, 0.8333, 0.6329], ["O", "2i", 0.2771, 0.0025, 0.325], ["O", "2i", 0.3214, 0.1093, 0.8932], ["O", "2i", 0.4118, 0.4413, 0.849], ["O", "2i", 0.4612, 0.2531, 0.5921]], "relaxed_in": "r²SCAN", "starting_structure": "a guess, made by putting other elements into another crystal's structure, and relaxing or resizing it with learned potentials"}, "ground_state": {"method": "r²SCAN", "program": "dft", "energy_above_hull_meV_per_atom": 0, "band_gap_eV": 3.67, "magnetic_order": "none"}, "notes_on_the_results": {"notes": ["With 2% less and more volume (steps of 0.02 in ln V), and the shape and atoms relaxed, the pressure changes by +1.18 and −1.01 GPa, which is a bulk modulus of 54.6 GPa. Each 1% of volume changes a by 0.19%, b by 0.35% and c by 0.45%, and the angles too.", "The r²SCAN gap changes by +38 meV when squeezed and by −26 meV when stretched. Those make no single slope. The squeezed side alone gives a dE/d ln V of −1.91 eV and the stretched side −1.29, and neither counts as a result.", "The least direct gap changes by +5 meV when squeezed and by −3 meV when stretched, so its dE/d ln V is −0.19 eV and its dE/dP is 3.5 meV per GPa.", "A slope of under 1 eV in the volume is within the method's error, so even its sign is unsure."]}, "run_times": {"this_property": ["r²SCAN relaxation in a fixed cell, 11 runs (28 atoms, 112 k-points): from 37 s (4 steps) to 74 s (7 steps) on 16 vCPUs (AMD EPYC), summing to 10 min.", "r²SCAN single point with band energies, 3 runs (28 atoms, 30 k-points, bands at 76 k-points): 17 to 20 s each on 16 vCPUs (AMD EPYC), summing to 57 s.", "Together these used 2.9 vCPU-hours."]}}